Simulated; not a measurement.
{"formula": "LaIr2Ge2", "space_group": "P4/nmm", "property": "Raman spectrum", "method": {"name": "harmonic modes at Γ, from force constants by perturbation theory in r²SCAN", "program": "The DFT code, with our own scripts for the modes and their symmetries", "known_error": "In our tests on 8 metals, half of 23 measured Raman lines were met within 2.1%, but three were 13 to 15% off."}, "notes": ["Only a few kinds of bond are examined in naming a mode's motion, so it may also stretch others.", "The lines' areas aren't calculated.", "The k-points can move a metal's low modes far: in our tests a denser mesh raised one by half in one metal, and made a large imaginary one real in another.", "The values leave out spin–orbit coupling."], "caution": "Some of these results are doubtful; see the notes after them.", "structure": {"origin_choice": 2, "cell": {"a": 4.293, "c": 10.15}, "sites": [["La", "2c", 0.25, 0.25, 0.2562], ["Ir", "2a", 0.75, 0.25, 0], ["Ir", "2c", 0.25, 0.25, 0.6266], ["Ge", "2b", 0.75, 0.25, 0.5], ["Ge", "2c", 0.25, 0.25, 0.8706]], "relaxed_in": "r²SCAN", "starting_structure": "a calculated one from the Materials Project"}, "values": {"lines_allowed_by_symmetry": 10, "strongest_line_cm-1": null, "strongest_line_percent_of_area": null, "strongest_line_efficiency_1e-9_per_cm_per_sr": null, "total_efficiency_1e-9_per_cm_per_sr": null, "lines": [{"frequency_cm-1": 83, "symmetry": "Eg", "kinetic_energy_and_motion": "Ir 80%, Ge 18%"}, {"frequency_cm-1": 87, "symmetry": "Eg", "kinetic_energy_and_motion": "La 80%"}, {"frequency_cm-1": 115, "symmetry": "Eg", "kinetic_energy_and_motion": "Ir 69%, Ge 16%, La 16%"}, {"frequency_cm-1": 117, "symmetry": "A1g", "kinetic_energy_and_motion": "La 99%"}, {"frequency_cm-1": 119, "symmetry": "B1g", "kinetic_energy_and_motion": "Ir 100%"}, {"frequency_cm-1": 134, "symmetry": "A1g", "kinetic_energy_and_motion": "Ir 94%"}, {"frequency_cm-1": 182, "symmetry": "B1g", "kinetic_energy_and_motion": "Ge 100%"}, {"frequency_cm-1": 220, "symmetry": "Eg", "kinetic_energy_and_motion": "Ge 73%, Ir 25%; stretches Ir–Ge"}, {"frequency_cm-1": 232, "symmetry": "Eg", "kinetic_energy_and_motion": "Ge 82%, Ir 17%; stretches Ir–Ge"}, {"frequency_cm-1": 263, "symmetry": "A1g", "kinetic_energy_and_motion": "Ge 93%; stretches Ir–Ge"}], "optical_modes_by_where_symmetry_allows_them": {"Raman": "3A1g + 2B1g + 5Eg", "infrared": "4A2u + 4Eu"}}, "ground_state": {"method": "r²SCAN", "program": "dft", "energy_above_hull_meV_per_atom": 0, "magnetic_order": "none"}, "notes_on_the_results": {"notes": ["In r²SCAN the crystal has no gap, so any laser would be in resonance.", "A separate calculation of its harmonic spectrum, by frozen waves, found no imaginary mode at its own wavevectors."]}, "run_times": {"this_property": ["r²SCAN DFPT Γ-point phonons with their ground state (10 atoms, 486 k-points): 8.7 min on 16 vCPUs (Intel Xeon)."]}}